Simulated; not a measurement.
{"formula": "CaSeO4", "space_group": "Cmce", "property": "effective masses", "method": {"name": "r²SCAN without spin–orbit coupling or phonons, as the bare bands' conductivity masses, averaged over each edge's carriers at 300 K", "program": "The DFT code and BoltzTraP2 26.3.1"}, "notes": ["A carrier's mass is the harmonic mean over directions.", "The distance to the next band is the least at one k-point, among the states within 0.1 eV of the edge.", "Coordinates of k are in the reciprocal axes of the conventional cell.", "The remaining notes are on the crystal's structure and ground state.", "The gap in r²SCAN is typically 20 to 30% too narrow, by our tests."], "caution": "Some of these results are doubtful; see the notes after them.", "values": {"electron_mass_mₑ": 0.59, "electron_masses_by_direction_mₑ": {"along c": 0.53, "along a": 0.58, "along b": 0.67}, "electron_density_of_states_mass_mₑ": 0.58, "effective_density_of_conduction_states_at_300_K_per_cm3": 1.1e+19, "conduction_bottom_at": "Γ", "distance_to_the_next_conduction_band_eV": 0.95, "hole_mass_mₑ": 4.1, "hole_masses_by_direction_mₑ": {"along a": 3.5, "along b": 3.5, "along c": 6.2}, "hole_density_of_states_mass_mₑ": 4.4, "effective_density_of_valence_states_at_300_K_per_cm3": 2.3e+20, "valence_top_at": "zone-boundary point k = (0, 1, 0)", "distance_to_the_next_valence_band_eV": 0.0}, "structure": {"cell": {"a": 7.204, "b": 14.416, "c": 6.376}, "sites": [["Ca", "8f", 0, 0.1247, 0.1203], ["Se", "8f", 0, 0.1233, 0.6165], ["O", "8f", 0, 0.0389, 0.7898], ["O", "8f", 0, 0.2184, 0.7589], ["O", "16g", 0.1786, 0.1192, 0.4563]], "relaxed_in": "r²SCAN", "starting_structure": "a calculated one from the Materials Project"}, "ground_state": {"method": "r²SCAN", "program": "dft", "energy_above_hull_meV_per_atom": 0, "magnetic_order": "none"}, "notes_on_the_results": {"on_the_method": {"known_error": "We have no test on bands as narrow as its holes', whose masses depend strongly on the functional, and whose real carriers often hop as small polarons, while in our tests the electrons' masses of 12 semiconductors were 8% off HSE06's."}}, "run_times": {"this_property": ["r²SCAN single point with band energies, 5 runs (24 atoms, 36 k-points): from 9 s (bands at 36 k-points) to 38 s (bands at 320 k-points) on 16 vCPUs, summing to 2.1 min.", "BoltzTraP2, band interpolation and Boltzmann transport (24 atoms, 9 bands, 361 irreducible k-points): 5 s on 4 vCPUs (Intel Xeon).", "Together these used 34 vCPU-minutes."]}}